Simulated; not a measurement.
{"material": "amorphous Zr₃₆Hf₂₆Nb₂₃Sr₁₅ oxide", "nominal_atomic_percent": {"Hf": 8.77, "Nb": 7.76, "O": 66.27, "Sr": 5.06, "Zr": 12.14}, "how_its_cells_were_made": "The learned potential PET-MAD-S 1.6 cooled 6 melts of about 101 atoms (starting temperature 3900 to 4400 K) at 85 to 96 K/ps, with its pressure corrected to DFT's, to 45% of their starting temperature, and then to 300 K in a few ps. VASP, in r²SCAN+rVV10 without spin, then relaxed each glass's atoms and volume at 0 K. Springs kept the hot anions from pairing. So fast a quench leaves more disorder than a real glass has, and the composition may really crystallise or unmix.", "cell": "Number 1 of 6. One cell's values scatter about the glass's.", "atoms_in_the_cell": {"Hf": 9, "Nb": 8, "O": 67, "Sr": 5, "Zr": 12}, "structure": {"method": "A learned potential's quench, last relaxed in r²SCAN+rVV10 by our DFT code.", "cubic_cell_side_angstrom": 10.94, "positions_angstrom": {"Hf": [[1.01, 10.27, 9.34], [6.61, 5.81, 3.53], [4.98, 5.51, 0.08], [10.68, 1.56, 3.96], [7.65, 7.1, 0.63], [8.8, 9.53, 10.12], [10.23, 7.41, 2.87], [1.79, 10.15, 1.7], [0.27, 7.24, 10.51]], "Nb": [[9.18, 4.14, 2.69], [7.58, 10.37, 2.39], [5.5, 4.84, 6.63], [7.06, 2.61, 8.13], [2.68, 7.21, 5.57], [4.27, 1.08, 2.45], [0.55, 2.55, 8.64], [5.92, 10.43, 7.73]], "O": [[2.5, 9.28, 8.41], [6.98, 10.72, 4.32], [1.94, 6.8, 9.41], [10.08, 7.48, 4.86], [2.24, 5.95, 4.19], [1.19, 0.62, 0.2], [10.75, 2.8, 2.3], [1.28, 6.47, 6.78], [1.25, 9.06, 0.04], [5.4, 1.22, 8.25], [8.85, 3.39, 0.96], [3.41, 5.55, 1.38], [6.72, 6.19, 7.22], [3.62, 0.03, 0.73], [9.37, 0.66, 5.16], [0.26, 10.27, 7.25], [1.83, 1.15, 8.5], [5.32, 1.85, 3.83], [9.4, 6.65, 7.27], [5.97, 6.54, 1.71], [7.97, 7.71, 9.6], [8.11, 1.34, 2.71], [9.59, 8.05, 0.69], [1.01, 8.51, 2.8], [5.11, 5.27, 4.75], [7.04, 5.5, 10.48], [8.52, 6.11, 2.2], [5.66, 3.82, 8.36], [3.38, 8.65, 1.58], [3.6, 4.41, 6.71], [10.11, 1.92, 7.57], [0.14, 0.24, 2.48], [5.61, 9.74, 2.6], [10.07, 0.16, 9.62], [1.62, 8.72, 5.62], [4.67, 10.51, 6.19], [5.27, 3.53, 0.43], [5.95, 0.85, 1.21], [6.67, 7.71, 4.28], [7.13, 3.89, 2.81], [10.56, 5.28, 3.26], [3.06, 10.89, 3.34], [7.41, 1.14, 6.74], [9.06, 9.11, 6.49], [2.24, 3.66, 9.58], [10.77, 2.81, 10.33], [8.07, 5.63, 4.85], [4.18, 5.7, 9.18], [9.18, 3.09, 4.36], [6.48, 8.91, 6.52], [1.32, 2.04, 4.92], [0.85, 6.48, 1.36], [3.83, 8.04, 4.22], [3.17, 2.48, 2.08], [4.84, 7.63, 10.63], [7.38, 2.18, 9.91], [10.53, 8.6, 9.04], [0.8, 4.01, 7.49], [5.05, 9.63, 9.18], [8.73, 10.92, 0.77], [6.47, 3.35, 5.99], [7.09, 9.14, 0.64], [8.72, 9.05, 2.9], [8.39, 3.93, 7.94], [3.98, 7.13, 6.96], [7.74, 10.35, 8.56], [10.04, 5.73, 9.93]], "Sr": [[1.44, 4.08, 0.93], [2.32, 0.1, 6.14], [3.88, 1.9, 9.97], [3.18, 3.63, 4.36], [10.28, 4.89, 5.78]], "Zr": [[9.29, 0.11, 7.11], [4.99, 9.43, 0.63], [3.76, 7.83, 8.9], [7.36, 1.79, 4.66], [8.39, 5.79, 8.83], [10.87, 8.23, 6.8], [7.95, 7.47, 5.92], [6.95, 2.63, 0.95], [10.3, 1.31, 0.72], [5.44, 9.3, 4.69], [2.58, 7.06, 2.43], [2.38, 5.12, 8.22]]}}, "density": {"method": "The volume that VASP's r²SCAN+rVV10 gave after the learned potential's quench.", "known_error": "It was 4% from the measured density (root mean square) in 45 oxide glasses and dense films.", "g_per_cm3": 6.28}, "thermal_conductivity": {"method": "Calculated by the harmonic theory of Allen and Feldman, in r²SCAN+rVV10 without spin, by our plane-wave PAW DFT code. That relaxed the cell's atoms again at its volume, to 0.003 eV/Å, and found its force constants by perturbation theory, at 500 eV and Γ. They were interpolated to 4×4×4 wavevectors, with the long-ranged forces of the Born charges. A mode's diffusivity sums its couplings to the others by the heat flux, and we gave that sum's delta function a Gaussian's standard deviation of 1.1 meV, which is four spacings of the lower half of the modes. The modes have Bose–Einstein statistics, and the structure is frozen at every temperature. Anharmonicity, the long free paths of sound waves, any electrons' heat and a film's interfaces are left out.", "known_error": "It usually reads low, and it failed its check on films. For about 55 bulk oxide glasses at room temperature, it gave a median 0.8 of the measured value, and 0.65 to 1.1 for eight in ten. About a quarter of those were measured as diffusivities, which we multiplied by our own heat capacities. For 19 oxide and nitride films the median was 0.8 too, but that range was 0.5 to 1.6, and it predicted the changes between one laboratory's films no better than assuming none. In–Zn and In–Ga–Zn oxides read 0.45 to 0.75, and no oxide of Hf or Zr could be checked. Other temperatures are nearly unchecked, and the cold values can be much lower still, as Si₃N₄'s was at 100 K.", "at_300_k_w_per_m_k": 0.846, "along_x_y_and_z_at_300_k_w_per_m_k": [0.821, 0.86, 0.856], "by_temperature_w_per_m_k": {"100 K": 0.434, "150 K": 0.59, "200 K": 0.704, "250 K": 0.786, "300 K": 0.846, "400 K": 0.92, "500 K": 0.962, "600 K": 0.987}}, "dielectric_response": {"method": "Perturbation theory in r²SCAN+rVV10 by our DFT code, on a shifted 2×2×2 mesh, with the ions' part from the harmonic modes at Γ. One soft mode can dominate that part in a cell.", "known_error": "These weren't themselves checked against measurements. In 356 oxide cells both constants were a median 2% above those of a method in VASP, whose static constant erred by about 25% against measured oxides. That one was 1.6 to 1.8 times too high for five of nine films with much La or Zr, and only 0.4 to 0.6 of the four highest measured constants, those of Nb₂O₅, SrTa₂O₆, LaLuO₃ and a bismuth borate.", "electronic_dielectric_constant": 4.44, "static_dielectric_constant": 21.5, "mean_born_charges_e": {"Hf": 4.93, "Nb": 5.54, "O": -2.47, "Sr": 2.75, "Zr": 5.23}}, "run_times": ["r²SCAN+rVV10 relaxation, perturbation theory with a field and Allen–Feldman sums in our DFT code (101 atoms): 672 s on 16 vCPUs (AMD EPYC)."]}